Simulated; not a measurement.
{"series": "addition to dangling bonds, as the reaction changes (crystal: 4H-SiC; face: (000-1); cover of the other sites: H; at two neighbouring top atoms (bare C and bare C))", "what_changes": "the reaction", "about": "These values are gathered from the members' own records, and the series may have further members that aren't given here. A pair of members is compared in the methods that have both. The methods disagree on it if two put it in opposite orders, each by more than any stated margin, and it's otherwise too close to tell if one is within that margin. Signs are counted likewise. A percentage is null where the mean size is within the margin. Agreement between methods doesn't show that they're right.", "quantities": [{"quantity": "the barrier from the lowest earlier minimum on the surface to the saddle, in eV", "methods_and_checks": ["Plane-wave PAW DFT on slabs in the DFT code, with no zero-point terms. A learned potential proposed the structures, r²SCAN+rVV10 converged them, and any other method is a single point on those. This sort of step missed our check against measurements. Against the measured activation energy of acetylene's sticking on Si(001), with zero-point terms added and the lowest of our mechanisms, r²SCAN+rVV10 was 0.50 eV too low (311% of its size). On the same structures the error was 0.48 eV (302%) in HSE06-D3(BJ), 0.41 eV (255%) in rev-vdW-DF2, 0.01 eV (6%) in RPBE. An apparent activation energy of sticking is only a rough measure of the saddle's energy from the gas. RPBE has no dispersion term, so can put a state that dispersion binds, as it does a large adsorbed molecule, far too high. The methods' agreement is therefore also counted without it."], "members": [{"member": "C₂H₂(g) → C₂H₂*", "note": "Its own record lists a doubt.", "r²SCAN+rVV10": 0.13, "HSE06-D3(BJ)": 0.15, "rev-vdW-DF2": 0.06, "RPBE": 0.35}, {"member": "C₂H₄(g) → C₂H₄*", "note": "Its own record lists a doubt.", "r²SCAN+rVV10": -0.01, "HSE06-D3(BJ)": 0.02, "rev-vdW-DF2": -0.09, "RPBE": 0.16, "ωB97M-V": 0.07}, {"member": "N₂(g) → N₂*", "note": "Its own record lists a doubt.", "r²SCAN+rVV10": 0.63, "HSE06-D3(BJ)": 0.72, "rev-vdW-DF2": 0.43, "RPBE": 0.76, "ωB97M-V": 0.86}, {"member": "SiCl₂(g) → SiCl₂*", "note": "A path with no barrier was found."}, {"member": "SiHCl(g) → SiHCl*", "note": "Its own record lists a doubt. Its barrier counts from a state that already has one of the new bonds, so its saddle is only the later part's. Its saddle is very loose, or another motion's.", "r²SCAN+rVV10": 0.04, "HSE06-D3(BJ)": 0.04, "rev-vdW-DF2": 0.07, "RPBE": 0.05, "ωB97M-V": 0.04}, {"member": "SiH₂(g) → SiH₂*", "note": "A path with no barrier was found."}], "agreement": {"margin": 0.03, "all methods but RPBE": {"on_each_member's_sign": {"agree": 3, "disagree": 1}, "on_each_pair's_order": {"agree": 4, "disagree": 0, "too_close_to_tell": 2}}, "all methods": {"on_each_member's_sign": {"agree": 3, "disagree": 1}, "on_each_pair's_order": {"agree": 4, "disagree": 1, "too_close_to_tell": 1}}, "HSE06-D3(BJ) against r²SCAN+rVV10": {"on_each_member's_sign": {"agree": 3, "disagree": 0, "too_close_to_tell": 1}, "on_each_pair's_order": {"agree": 5, "disagree": 0, "too_close_to_tell": 1}, "mean_difference": 0.035, "mean_absolute_difference_as_percent_of_the_mean_size": 17.3, "mean_absolute_difference_in_changes_between_members_as_percent_of_their_mean_size": 13.9}, "rev-vdW-DF2 against r²SCAN+rVV10": {"on_each_member's_sign": {"agree": 3, "disagree": 0, "too_close_to_tell": 1}, "on_each_pair's_order": {"agree": 5, "disagree": 0, "too_close_to_tell": 1}, "mean_difference": -0.08, "mean_absolute_difference_as_percent_of_the_mean_size": 46.9, "mean_absolute_difference_in_changes_between_members_as_percent_of_their_mean_size": 34.8}, "ωB97M-V against r²SCAN+rVV10": {"on_each_member's_sign": {"agree": 2, "disagree": 0, "too_close_to_tell": 1}, "on_each_pair's_order": {"agree": 2, "disagree": 0, "too_close_to_tell": 1}, "mean_difference": 0.103, "mean_absolute_difference_as_percent_of_the_mean_size": 45.6, "mean_absolute_difference_in_changes_between_members_as_percent_of_their_mean_size": 35.9}, "RPBE against r²SCAN+rVV10": {"on_each_member's_sign": {"agree": 3, "disagree": 0, "too_close_to_tell": 1}, "on_each_pair's_order": {"agree": 5, "disagree": 1}, "mean_difference": 0.133, "mean_absolute_difference_as_percent_of_the_mean_size": 65.4, "mean_absolute_difference_in_changes_between_members_as_percent_of_their_mean_size": 33.3}}}, {"quantity": "the largest rise on the whole way from the reactants to the products, any desorption included, in eV", "methods_and_checks": ["Plane-wave PAW DFT on slabs in the DFT code, with no zero-point terms. A learned potential proposed the structures, r²SCAN+rVV10 converged them, and any other method is a single point on those. This sort of step missed our check against measurements. Against the measured activation energy of acetylene's sticking on Si(001), with zero-point terms added and the lowest of our mechanisms, r²SCAN+rVV10 was 0.50 eV too low (311% of its size). On the same structures the error was 0.48 eV (302%) in HSE06-D3(BJ), 0.41 eV (255%) in rev-vdW-DF2, 0.01 eV (6%) in RPBE. An apparent activation energy of sticking is only a rough measure of the saddle's energy from the gas. RPBE has no dispersion term, so can put a state that dispersion binds, as it does a large adsorbed molecule, far too high. The methods' agreement is therefore also counted without it."], "members": [{"member": "C₂H₂(g) → C₂H₂*", "note": "Its own record lists a doubt.", "r²SCAN+rVV10": 0.13, "HSE06-D3(BJ)": 0.15, "rev-vdW-DF2": 0.06, "RPBE": 0.35}, {"member": "C₂H₄(g) → C₂H₄*", "note": "Its own record lists a doubt.", "r²SCAN+rVV10": -0.01, "HSE06-D3(BJ)": 0.02, "rev-vdW-DF2": 0.0, "RPBE": 0.33, "ωB97M-V": 0.07}, {"member": "N₂(g) → N₂*", "note": "Its own record lists a doubt.", "r²SCAN+rVV10": 0.63, "HSE06-D3(BJ)": 0.72, "rev-vdW-DF2": 0.43, "RPBE": 0.84, "ωB97M-V": 0.86}, {"member": "SiCl₂(g) → SiCl₂*", "note": "No saddle was found. Its own record lists a doubt.", "r²SCAN+rVV10": 0.0}, {"member": "SiHCl(g) → SiHCl*", "note": "Its own record lists a doubt. Its barrier counts from a state that already has one of the new bonds, so its saddle is only the later part's. Its saddle is very loose, or another motion's.", "r²SCAN+rVV10": 0.04, "HSE06-D3(BJ)": 0.04, "rev-vdW-DF2": 0.07, "RPBE": 0.05, "ωB97M-V": 0.04}, {"member": "SiH₂(g) → SiH₂*", "note": "No saddle was found. Its own record lists a doubt.", "r²SCAN+rVV10": 0.0}], "agreement": {"margin": 0.03, "all methods but RPBE": {"on_each_member's_sign": {"agree": 3, "disagree": 0, "too_close_to_tell": 1}, "on_each_pair's_order": {"agree": 4, "disagree": 0, "too_close_to_tell": 2}}, "all methods": {"on_each_member's_sign": {"agree": 3, "disagree": 0, "too_close_to_tell": 1}, "on_each_pair's_order": {"agree": 3, "disagree": 1, "too_close_to_tell": 2}}, "HSE06-D3(BJ) against r²SCAN+rVV10": {"on_each_member's_sign": {"agree": 3, "disagree": 0, "too_close_to_tell": 1}, "on_each_pair's_order": {"agree": 5, "disagree": 0, "too_close_to_tell": 1}, "mean_difference": 0.035, "mean_absolute_difference_as_percent_of_the_mean_size": 17.3, "mean_absolute_difference_in_changes_between_members_as_percent_of_their_mean_size": 13.9}, "rev-vdW-DF2 against r²SCAN+rVV10": {"on_each_member's_sign": {"agree": 3, "disagree": 0, "too_close_to_tell": 1}, "on_each_pair's_order": {"agree": 5, "disagree": 0, "too_close_to_tell": 1}, "mean_difference": -0.0575, "mean_absolute_difference_as_percent_of_the_mean_size": 38.3, "mean_absolute_difference_in_changes_between_members_as_percent_of_their_mean_size": 38.3}, "ωB97M-V against r²SCAN+rVV10": {"on_each_member's_sign": {"agree": 2, "disagree": 0, "too_close_to_tell": 1}, "on_each_pair's_order": {"agree": 2, "disagree": 0, "too_close_to_tell": 1}, "mean_difference": 0.103, "mean_absolute_difference_as_percent_of_the_mean_size": 45.6, "mean_absolute_difference_in_changes_between_members_as_percent_of_their_mean_size": 35.9}, "RPBE against r²SCAN+rVV10": {"on_each_member's_sign": {"agree": 3, "disagree": 0, "too_close_to_tell": 1}, "on_each_pair's_order": {"agree": 4, "disagree": 1, "too_close_to_tell": 1}, "mean_difference": 0.195, "mean_absolute_difference_as_percent_of_the_mean_size": 96.3, "mean_absolute_difference_in_changes_between_members_as_percent_of_their_mean_size": 49.8}}}, {"quantity": "the saddle's energy from the gas, in eV", "methods_and_checks": ["Plane-wave PAW DFT on slabs in the DFT code, with no zero-point terms. A learned potential proposed the structures, r²SCAN+rVV10 converged them, and any other method is a single point on those. This sort of step missed our check against measurements. Against the measured activation energy of acetylene's sticking on Si(001), with zero-point terms added and the lowest of our mechanisms, r²SCAN+rVV10 was 0.50 eV too low (311% of its size). On the same structures the error was 0.48 eV (302%) in HSE06-D3(BJ), 0.41 eV (255%) in rev-vdW-DF2, 0.01 eV (6%) in RPBE. An apparent activation energy of sticking is only a rough measure of the saddle's energy from the gas. RPBE has no dispersion term, so can put a state that dispersion binds, as it does a large adsorbed molecule, far too high. The methods' agreement is therefore also counted without it."], "members": [{"member": "C₂H₂(g) → C₂H₂*", "note": "Its own record lists a doubt.", "r²SCAN+rVV10": -0.1, "HSE06-D3(BJ)": -0.13, "rev-vdW-DF2": -0.17, "RPBE": 0.36}, {"member": "C₂H₄(g) → C₂H₄*", "note": "Its own record lists a doubt.", "r²SCAN+rVV10": -0.23, "HSE06-D3(BJ)": -0.26, "rev-vdW-DF2": -0.32, "RPBE": 0.33, "ωB97M-V": -0.18}, {"member": "N₂(g) → N₂*", "note": "Its own record lists a doubt.", "r²SCAN+rVV10": 0.51, "HSE06-D3(BJ)": 0.57, "rev-vdW-DF2": 0.32, "RPBE": 0.84, "ωB97M-V": 0.73}, {"member": "SiCl₂(g) → SiCl₂*", "note": "A path with no barrier was found."}, {"member": "SiHCl(g) → SiHCl*", "note": "Its own record lists a doubt. Its barrier counts from a state that already has one of the new bonds, so its saddle is only the later part's. Its saddle is very loose, or another motion's.", "r²SCAN+rVV10": -3.16, "HSE06-D3(BJ)": -3.32, "rev-vdW-DF2": -2.89, "RPBE": -2.24, "ωB97M-V": -3.0}, {"member": "SiH₂(g) → SiH₂*", "note": "A path with no barrier was found."}], "agreement": {"margin": 0.03, "all methods but RPBE": {"on_each_member's_sign": {"agree": 4, "disagree": 0}, "on_each_pair's_order": {"agree": 6, "disagree": 0}}, "all methods": {"on_each_member's_sign": {"agree": 2, "disagree": 2}, "on_each_pair's_order": {"agree": 5, "disagree": 0, "too_close_to_tell": 1}}, "HSE06-D3(BJ) against r²SCAN+rVV10": {"on_each_member's_sign": {"agree": 4, "disagree": 0}, "on_each_pair's_order": {"agree": 6, "disagree": 0}, "mean_difference": -0.04, "mean_absolute_difference_as_percent_of_the_mean_size": 7.0, "mean_absolute_difference_in_changes_between_members_as_percent_of_their_mean_size": 5.9}, "rev-vdW-DF2 against r²SCAN+rVV10": {"on_each_member's_sign": {"agree": 4, "disagree": 0}, "on_each_pair's_order": {"agree": 6, "disagree": 0}, "mean_difference": -0.02, "mean_absolute_difference_as_percent_of_the_mean_size": 15.5, "mean_absolute_difference_in_changes_between_members_as_percent_of_their_mean_size": 12.6}, "ωB97M-V against r²SCAN+rVV10": {"on_each_member's_sign": {"agree": 3, "disagree": 0}, "on_each_pair's_order": {"agree": 3, "disagree": 0}, "mean_difference": 0.143, "mean_absolute_difference_as_percent_of_the_mean_size": 11.0, "mean_absolute_difference_in_changes_between_members_as_percent_of_their_mean_size": 4.6}, "RPBE against r²SCAN+rVV10": {"on_each_member's_sign": {"agree": 2, "disagree": 2}, "on_each_pair's_order": {"agree": 5, "disagree": 0, "too_close_to_tell": 1}, "mean_difference": 0.568, "mean_absolute_difference_as_percent_of_the_mean_size": 56.8, "mean_absolute_difference_in_changes_between_members_as_percent_of_their_mean_size": 16.8}}}, {"quantity": "the adsorption energy, in eV", "methods_and_checks": ["Plane-wave PAW DFT on slabs in the DFT code, with no zero-point terms. A learned potential proposed the structures, r²SCAN+rVV10 converged them, and any other method is a single point on those. This sort of step missed our check against measurements. Against the measured activation energy of acetylene's sticking on Si(001), with zero-point terms added and the lowest of our mechanisms, r²SCAN+rVV10 was 0.50 eV too low (311% of its size). On the same structures the error was 0.48 eV (302%) in HSE06-D3(BJ), 0.41 eV (255%) in rev-vdW-DF2, 0.01 eV (6%) in RPBE. An apparent activation energy of sticking is only a rough measure of the saddle's energy from the gas. RPBE has no dispersion term, so can put a state that dispersion binds, as it does a large adsorbed molecule, far too high. The methods' agreement is therefore also counted without it."], "members": [{"member": "C₂H₂(g) → C₂H₂*", "note": "Its own record lists a doubt.", "r²SCAN+rVV10": -0.22, "HSE06-D3(BJ)": -0.28, "rev-vdW-DF2": -0.23, "RPBE": 0.01}, {"member": "C₂H₄(g) → C₂H₄*", "note": "Its own record lists a doubt.", "r²SCAN+rVV10": -0.22, "HSE06-D3(BJ)": -0.28, "rev-vdW-DF2": -0.22, "RPBE": 0.17, "ωB97M-V": -0.25}, {"member": "N₂(g) → N₂*", "note": "Its own record lists a doubt.", "r²SCAN+rVV10": -0.12, "HSE06-D3(BJ)": -0.15, "rev-vdW-DF2": -0.11, "RPBE": 0.08, "ωB97M-V": -0.13}, {"member": "SiHCl(g) → SiHCl*", "note": "The gas was only found bound by one of the step's own new bonds."}], "agreement": {"margin": 0.03, "all methods but RPBE": {"on_each_member's_sign": {"agree": 3, "disagree": 0}, "on_each_pair's_order": {"agree": 2, "disagree": 0, "too_close_to_tell": 1}}, "all methods": {"on_each_member's_sign": {"agree": 0, "disagree": 2, "too_close_to_tell": 1}, "on_each_pair's_order": {"agree": 1, "disagree": 1, "too_close_to_tell": 1}}, "HSE06-D3(BJ) against r²SCAN+rVV10": {"on_each_member's_sign": {"agree": 3, "disagree": 0}, "on_each_pair's_order": {"agree": 2, "disagree": 0, "too_close_to_tell": 1}, "mean_difference": -0.05, "mean_absolute_difference_as_percent_of_the_mean_size": 26.8, "mean_absolute_difference_in_changes_between_members_as_percent_of_their_mean_size": 30.0}, "rev-vdW-DF2 against r²SCAN+rVV10": {"on_each_member's_sign": {"agree": 3, "disagree": 0}, "on_each_pair's_order": {"agree": 2, "disagree": 0, "too_close_to_tell": 1}, "mean_difference": 0.0, "mean_absolute_difference_as_percent_of_the_mean_size": 3.6, "mean_absolute_difference_in_changes_between_members_as_percent_of_their_mean_size": 20.0}, "ωB97M-V against r²SCAN+rVV10": {"on_each_member's_sign": {"agree": 2, "disagree": 0}, "on_each_pair's_order": {"agree": 1, "disagree": 0}, "mean_difference": -0.02, "mean_absolute_difference_as_percent_of_the_mean_size": 11.8, "mean_absolute_difference_in_changes_between_members_as_percent_of_their_mean_size": 20.0}, "RPBE against r²SCAN+rVV10": {"on_each_member's_sign": {"agree": 0, "disagree": 2, "too_close_to_tell": 1}, "on_each_pair's_order": {"agree": 1, "disagree": 1, "too_close_to_tell": 1}, "mean_difference": 0.273, "mean_absolute_difference_as_percent_of_the_mean_size": 146.4, "mean_absolute_difference_in_changes_between_members_as_percent_of_their_mean_size": 190.0}}}, {"quantity": "the reaction energy, in eV", "methods_and_checks": ["Plane-wave PAW DFT on slabs in the DFT code, with no zero-point terms. A learned potential proposed the structures, r²SCAN+rVV10 converged them, and any other method is a single point on those. This sort of step missed our check against measurements. Against the measured activation energy of acetylene's sticking on Si(001), with zero-point terms added and the lowest of our mechanisms, r²SCAN+rVV10 was 0.50 eV too low (311% of its size). On the same structures the error was 0.48 eV (302%) in HSE06-D3(BJ), 0.41 eV (255%) in rev-vdW-DF2, 0.01 eV (6%) in RPBE. An apparent activation energy of sticking is only a rough measure of the saddle's energy from the gas. RPBE has no dispersion term, so can put a state that dispersion binds, as it does a large adsorbed molecule, far too high. The methods' agreement is therefore also counted without it."], "members": [{"member": "C₂H₂(g) → C₂H₂*", "note": "Its own record lists a doubt.", "r²SCAN+rVV10": -4.38, "HSE06-D3(BJ)": -4.75, "rev-vdW-DF2": -4.57, "RPBE": -3.85}, {"member": "C₂H₄(g) → C₂H₄*", "note": "Its own record lists a doubt.", "r²SCAN+rVV10": -3.54, "HSE06-D3(BJ)": -3.9, "rev-vdW-DF2": -3.73, "RPBE": -2.86, "ωB97M-V": -4.05}, {"member": "N₂(g) → N₂*", "note": "Its own record lists a doubt.", "r²SCAN+rVV10": 0.11, "HSE06-D3(BJ)": -0.02, "rev-vdW-DF2": -0.28, "RPBE": 0.36, "ωB97M-V": 0.09}, {"member": "SiCl₂(g) → SiCl₂*", "note": "Its own record lists a doubt.", "r²SCAN+rVV10": -4.05, "HSE06-D3(BJ)": -4.46, "rev-vdW-DF2": -3.92, "RPBE": -3.1, "ωB97M-V": -4.32}, {"member": "SiHCl(g) → SiHCl*", "note": "Its own record lists a doubt. Its barrier counts from a state that already has one of the new bonds, so its saddle is only the later part's.", "r²SCAN+rVV10": -4.81, "HSE06-D3(BJ)": -5.16, "rev-vdW-DF2": -4.67, "RPBE": -4.01, "ωB97M-V": -5.06}, {"member": "SiH₂(g) → SiH₂*", "note": "Its own record lists a doubt.", "r²SCAN+rVV10": -5.15, "HSE06-D3(BJ)": -5.46, "rev-vdW-DF2": -5.07, "RPBE": -4.52, "ωB97M-V": -5.39}], "agreement": {"margin": 0.03, "all methods but RPBE": {"on_each_member's_sign": {"agree": 5, "disagree": 1}, "on_each_pair's_order": {"agree": 15, "disagree": 0}}, "all methods": {"on_each_member's_sign": {"agree": 5, "disagree": 1}, "on_each_pair's_order": {"agree": 15, "disagree": 0}}, "HSE06-D3(BJ) against r²SCAN+rVV10": {"on_each_member's_sign": {"agree": 5, "disagree": 0, "too_close_to_tell": 1}, "on_each_pair's_order": {"agree": 15, "disagree": 0}, "mean_difference": -0.322, "mean_absolute_difference_as_percent_of_the_mean_size": 8.8, "mean_absolute_difference_in_changes_between_members_as_percent_of_their_mean_size": 5.2}, "rev-vdW-DF2 against r²SCAN+rVV10": {"on_each_member's_sign": {"agree": 5, "disagree": 1}, "on_each_pair's_order": {"agree": 15, "disagree": 0}, "mean_difference": -0.07, "mean_absolute_difference_as_percent_of_the_mean_size": 5.1, "mean_absolute_difference_in_changes_between_members_as_percent_of_their_mean_size": 12.7}, "ωB97M-V against r²SCAN+rVV10": {"on_each_member's_sign": {"agree": 5, "disagree": 0}, "on_each_pair's_order": {"agree": 10, "disagree": 0}, "mean_difference": -0.258, "mean_absolute_difference_as_percent_of_the_mean_size": 7.3, "mean_absolute_difference_in_changes_between_members_as_percent_of_their_mean_size": 8.6}, "RPBE against r²SCAN+rVV10": {"on_each_member's_sign": {"agree": 6, "disagree": 0}, "on_each_pair's_order": {"agree": 15, "disagree": 0}, "mean_difference": 0.64, "mean_absolute_difference_as_percent_of_the_mean_size": 17.4, "mean_absolute_difference_in_changes_between_members_as_percent_of_their_mean_size": 14.3}}}]}